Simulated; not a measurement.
{"formula": "K2CuTaSe4", "space_group": "Fddd", "property": "orbital make-up of the electronic states", "method": {"name": "r²SCAN+rVV10, with Löwdin's projections of the states", "program": "our DFT code", "known_error": "In our tests on 61 crystals, our DFT code and VASP agreed within 0.05 eV on a centre and 1 point on a share nine times in ten, but another choice of orbitals often changes a share by 10 to 60% of itself, and typically moves a centre by 0.1 eV, or by 0.3 for an early metal's d and 0.7 for a metal's p."}, "notes": ["Our DFT code projects the states on free atoms' orbitals, made orthogonal by Löwdin's method, and our own script averages over energy, so counts and shares are approximate.", "A shell's centre is the mean energy of the middle 80% of its filled states, over all its element's atoms, and its marks are the means around their 10% and 90% points. Its count includes its share of the bonds, so a formally empty shell has one too.", "Energies are from the valence-band top, and states are counted down to −12 eV, or −17 for K 3p, Ta 5d and Se 4p. A shell may have gaps between its marks, so its centre is a mean and needn't be a level. Weight in a distant band can pull a mark far out, and the centre too.", "The shares of the highest filled and the lowest empty state are means over any states that are degenerate with them. Those within 0.3 eV can differ, since a flatter band nearby can outweigh that state.", "The rest of the states lies in shells that aren't named, such as most elements' outer s, or in no orbital, as between the atoms. Most metals' empty p shells aren't projected on, so their neighbours' counts and shares take in part of that weight.", "These states are calculated without spin–orbit coupling, which would split Se 4p and Ta 5d.", "The remaining notes are on the crystal's structure and ground state.", "r²SCAN+rVV10 puts Cu's and Ag's filled d levels too high, so such a compound's gap is typically 0.6 to 1.1 eV too narrow, and can close."], "structure": {"origin_choice": 2, "cell": {"a": 5.704, "b": 13.408, "c": 23.821}, "sites": [["K", "16g", 0.125, 0.125, 0.445], ["Cu", "8a", 0.125, 0.125, 0.125], ["Ta", "8b", 0.125, 0.125, 0.625], ["Se", "32h", 0.1192, 0.271, 0.9328]], "relaxed_in": "r²SCAN+rVV10", "starting_structure": "a measured one from the Crystallography Open Database"}, "values": {"filled_shells": {"K 3p": {"electrons_per_atom": 6.0, "centre_eV": -13.74, "lower_mark_eV": -13.8, "upper_mark_eV": -13.6}, "Cu 3d": {"electrons_per_atom": 9.7, "centre_eV": -1.83, "lower_mark_eV": -3.2, "upper_mark_eV": -0.5}, "Ta 5d": {"electrons_per_atom": 3.9, "centre_eV": null, "lower_mark_eV": null, "upper_mark_eV": -1.1}, "Se 4p": {"electrons_per_atom": 4.7, "centre_eV": -2.31, "lower_mark_eV": -3.9, "upper_mark_eV": -0.4}}, "shares_within_0.3_eV_of_the_valence_band_top_percent": {"Se 4p": 68, "Cu 3d": 28, "Ta 5d": 2, "the rest": 3}, "shares_within_0.3_eV_of_the_conduction_band_bottom_percent": {"Ta 5d": 56, "Se 4p": 26, "Cu 3d": 3, "the rest": 15}, "shares_of_the_highest_filled_state_percent": {"Se 4p": 71, "Cu 3d": 26, "the rest": 2}, "shares_of_the_lowest_empty_state_percent": {"Ta 5d": 66, "Se 4p": 21, "the rest": 13}}, "ground_state": {"method": "r²SCAN+rVV10", "program": "our DFT code", "energy_above_hull_meV_per_atom": 0, "magnetic_order": "none"}, "notes_on_the_results": {"notes": ["Part of Ta 5d lies far down, among the s bands, which pull its lower mark down to −8.0 eV, and can pull its centre too, which comes out at −2.72 eV, so neither is given as a value.", "The highest energy at which K 3p holds most of the states is −13.67 eV, and the next band begins 0.50 eV above that."]}, "run_times": {"this_property": ["Our DFT code, r²SCAN+rVV10 single point with density of states (16 atoms, 5×5×5 k-mesh, 11×11×11 k-mesh for the density of states): 77 s on 16 vCPUs (AMD EPYC)."]}}